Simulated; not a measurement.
{"molecule": "LaEtCl2", "what": "How dichloro(ethyl)lanthanum ionises, takes up an electron and breaks into ions, in the gas", "formula": "C2H5Cl2La", "ligands": {"Et": "ethyl"}, "about": "Each species is calculated as one molecule in vacuum, in its lowest form found. Molecules are chosen to fill series, and some have never been made.", "note": "LaEtCl2 has 1 further La–C contact at a bonding distance (2.87 Å) and 1 further La–H contact at a bonding distance (2.43 Å).", "series": ["The ions of MEtCl2, in the gas", "The ions of LaCl2X, in the gas", "The ions of LaEt₃₋ₙClₙ, in the gas", "Ions by the loss of Et from MEtCl2, in the gas", "Ions by the loss of X from LaCl2X, in the gas", "Ions by the loss of Cl from MEtCl2, in the gas", "Ions by the loss of Cl from LaCl2X, in the gas"], "method": {"program": "PySCF 2.15.1, with density fitting. Our own code converges most of its orbitals, by direct minimisation, moves the atoms, and does some of its sums in a faster order.", "structures": "Relaxed in ωB97X-D3(BJ) and def2-TZVP (def2-SVP on C and H past 12 atoms), with core potentials beyond Kr, and with diffuse s and p functions for an anion. Differences of its forces gave the harmonic vibrations. Hirshfeld's charges and spins rest on spherical, spin-restricted Hartree–Fock atoms in their ground configurations, with fractional fillings.", "search": "A neutral's shapes, conformers and spins were searched with the learned potential OrbMol-v2, and then with DFT. Each ion was relaxed in its likely spins, first in def2-SVP, from the neutral's structure, from forms that the potential proposed and, with up to 8 atoms, from stretched and bent ones. It's the lowest form that any start reached, even if its bonds changed. Other isomers weren't searched for, and may lie lower.", "energies": "Differences of single points on those structures, with all electrons and scalar relativity (X2C), in x2c-TZVPPall with diffuse s, p and d functions (on H, x2c-TZVPall with a diffuse s). Each electronic state is the lowest found in ωB97X-D3(BJ), and the other methods start from it. Open shells are unrestricted, and so is a singlet where that was found to lower it. The main method is ωB97M-V, whose VV10 term is added after convergence, and B2GP-PLYP is a double hybrid. Each species has the spin that is lowest in ωB97M-V, unless all three other functionals put another lower. PBE0, and r²SCAN more so, tend to spread a hole or an extra electron too widely, which makes such ions too stable. An anion counts only if it holds its electron, in ωB97M-V and at its own structure, since the energy of one that doesn't depends on the basis.", "CCSD(T)": "On BHandHLYP's determinant of the same state, in x2c-QZVPPall with diffuse s to f functions (on H, x2c-TZVPPall with diffuse s and p). The empty orbitals are cut to the natural ones with fillings over about 10⁻⁴, and MP2 adds the rest. The valence is correlated, with the outer core of groups 1 to 12 and the filled d shell of groups 13 and 14. It isn't extrapolated to a complete basis.", "shared_terms": "Every method's value includes the same spin–orbit shift, from two-component X2C with Boettger's screening, in a split-valence basis, with 30% exact and 70% non-collinear Slater exchange, whose spin part is scaled where a transition metal's spin would otherwise change. In tests that scaling itself lowered a state by up to 0.14 eV (2% of an ionisation energy), and which states had it isn't recorded. The shift can also miss much of a degenerate level's lowering, which matters most in small radicals of heavy metals. Adiabatic values and thresholds are for 0 K, with the same unscaled zero-point energies. Vertical ones have none. An affinity is positive where the anion lies below the neutral.", "neutrals_whose_search_was_refined_in_PBE0-D3(BJ)_in_dft": ["LaEtCl2", "LaCl2", "C2H5"]}, "checks_against_measurements": ["On 24 measured vertical ionisation energies of transition metals' compounds (d⁰ and d¹⁰ halides and oxides, metallocenes and two carbonyls), ωB97M-V is off by a mean of 0.22 eV (2.3%), which passes the limit of 5% that was set beforehand, as do its trends. It had no case like this one, so this counts as unchecked.", "On 23 measured adiabatic ionisation energies of transition metals' compounds (small oxides, carbonyls, Cp compounds and three monofluorides), ωB97M-V is off by a mean of 0.22 eV (2.9%), which passes the limit of 5% that was set beforehand, as do its trends. It had no case like this one, so this counts as unchecked.", "On 36 measured adiabatic electron affinities of transition metals' compounds (mostly oxides and carbonyls, with only two halides), ωB97M-V is off by a mean of 0.20 eV (9.8%), which passes the limit of 12% that was set beforehand, as do its trends. It had no case like this one, so this counts as unchecked.", "On 14 measured vertical detachment energies (two thirds of them of metal halides' closed-shell anions), ωB97M-V is off by a mean of 0.13 eV (2.7%), but that is too few to judge. It gave no value for 1 more. Its mean signed error is -2.0%, and its largest is 0.22 eV. Its differences between related molecules are 17% off, and 5 of the 5 that are clearly not zero have the right sign. The other methods' mean errors are PBE0-D3(BJ) 11.1% on 14, r²SCAN-D4 15.0% on 14, B2GP-PLYP-D3(BJ) 5.4% on 14, CCSD(T) 1.2% on 14.", "On 16 measured thresholds of dissociative ionisation (of halomethanes, three hydrides and three carbonyls), ωB97M-V is off by a mean of 0.25 eV (2.1%), which passes the limit of 3% that was set beforehand, as do its trends. It had no case like this one, so this counts as unchecked.", "Vertical affinities and the other thresholds have no check of their own."], "check_of_the_search": "120 of these molecules, of up to 25 atoms, were drawn at random and calculated again from other starts, with twice the search. Of 63 main-group ones, 59 kept their ionisation energies and adiabatic affinity within 0.05 eV (about 0.5% of an ionisation energy), and in 1 a value changed by over 0.2 eV or only one search found the ion. Of 57 with a transition metal, 54 kept their ionisation energies and adiabatic affinity within 0.05 eV (about 0.5% of an ionisation energy), and in none a value changed by over 0.2 eV or only one search found the ion.", "check_in_a_second_code": "Psi4 1.11 repeated ωB97M-V's single points for 56 small molecules drawn at random, from its own first guess and with no search for the electronic state. Of 99 adiabatic ionisation energies and affinities, 88 agree within 0.02 eV (about 0.2% of an ionisation energy, or 1% of an affinity), and 9 differ by over 0.1 eV. In 8 of those Psi4's total energies are the higher, as they would be if it stopped in a higher state. The median difference is 0.3 meV. ", "ionisation": {"vertical_ionisation_energy": {"eV": {"ωB97M-V": 8.63, "PBE0-D3(BJ)": 8.49, "r²SCAN-D4": 8.35, "B2GP-PLYP-D3(BJ)": 8.55, "CCSD(T)": 8.63}, "agreement": "They agree on its sign, and span 0.28 eV (3% of ωB97M-V's).", "of_which_eV": {"spin–orbit": 0.0}}, "adiabatic_ionisation_energy": {"eV": {"ωB97M-V": 7.61, "PBE0-D3(BJ)": 7.52, "r²SCAN-D4": 7.38, "B2GP-PLYP-D3(BJ)": 7.56, "CCSD(T)": 7.64}, "agreement": "They agree on its sign, and span 0.26 eV (3% of ωB97M-V's).", "of_which_eV": {"zero-point": -0.01, "spin–orbit": -0.01}}, "the_ion's_relaxation_from_the_neutral's_structure_in_ωB97M-V_eV": -0.99, "the_orbital_that_is_emptied_in_ωB97M-V": {"percent_on": {"C 2p": 66, "La 5d": 15, "H 1s": 7}, "rms_radius_Å": 1.6, "without_that_electron_it_is_a": "doublet"}}, "attachment": {"vertical_electron_affinity": {"eV": {"ωB97M-V": 0.69, "PBE0-D3(BJ)": 0.85, "r²SCAN-D4": 0.87, "B2GP-PLYP-D3(BJ)": 0.8, "CCSD(T)": 0.85}, "agreement": "They agree on its sign, and span 0.18 eV (26% of ωB97M-V's).", "of_which_eV": {"spin–orbit": 0.0}}, "adiabatic_electron_affinity": {"eV": {"ωB97M-V": 0.88, "PBE0-D3(BJ)": 0.98, "r²SCAN-D4": 1.02, "B2GP-PLYP-D3(BJ)": 1.0, "CCSD(T)": 1.05}, "agreement": "They agree on its sign, and span 0.17 eV (19% of ωB97M-V's).", "of_which_eV": {"zero-point": 0.02, "spin–orbit": 0.01}}, "anion's_vertical_detachment_energy": {"eV": {"ωB97M-V": 1.08, "PBE0-D3(BJ)": 1.22, "r²SCAN-D4": 1.21, "B2GP-PLYP-D3(BJ)": 1.19, "CCSD(T)": 1.24}, "agreement": "They agree on its sign, and span 0.16 eV (15% of ωB97M-V's).", "of_which_eV": {"spin–orbit": 0.0}}, "the_ion's_relaxation_from_the_neutral's_structure_in_ωB97M-V_eV": -0.16, "the_extra_electron's_orbital_in_the_relaxed_anion_in_ωB97M-V": {"percent_on": {"La 6s": 41, "La 5d": 38, "beyond the free atoms' filled and partly filled shells": 20}, "rms_radius_Å": 2.5, "without_that_electron_it_is_a": "singlet"}}, "breaking": {"a_threshold_is": "The least energy that an electron has to bring, for two parts at rest in their lowest forms. An ion can appear later than that, since no barrier or rate of breaking is calculated, and attachment happens only at the molecule's resonances, which aren't calculated either. A negative threshold means that the step gives out energy. To break a bond into neutrals or an ion pair, an electron usually has to excite the molecule first, which can take several eV more than the energy given. Only the breaks that are listed were calculated, and another, such as one within a ligand or the loss of H2 or HX, may need less.", "breaks": [{"parts": [{"species": "LaCl2", "name": "lanthanum dichloride", "spins": {"LaCl2": "doublet", "LaCl2⁺": "singlet", "LaCl2⁻": "singlet"}, "in_ωB97M-V_eV": {"adiabatic ionisation energy": 5.86, "adiabatic electron affinity": 1.28}}, {"species": "C2H5", "name": "ethyl radical", "spins": {"C2H5": "doublet", "C2H5⁺": "singlet", "C2H5⁻": "singlet"}, "in_ωB97M-V_eV": {"adiabatic ionisation energy": 7.99, "adiabatic electron affinity": -0.24}}], "thresholds": [{"bond dissociation energy at 0 K": "LaEtCl2 → LaCl2 + C2H5", "eV": {"ωB97M-V": 2.81, "PBE0-D3(BJ)": 2.64, "r²SCAN-D4": 2.5, "B2GP-PLYP-D3(BJ)": 2.65, "CCSD(T)": 2.74}, "agreement": "They agree on its sign, and span 0.31 eV (11% of ωB97M-V's).", "of_which_eV": {"zero-point": -0.08, "spin–orbit": -0.01}}, {"dissociative ionisation": "e⁻ + LaEtCl2 → LaCl2⁺ + C2H5 + 2 e⁻", "eV": {"ωB97M-V": 8.67, "PBE0-D3(BJ)": 8.57, "r²SCAN-D4": 8.43, "B2GP-PLYP-D3(BJ)": 8.61, "CCSD(T)": 8.67}, "agreement": "They agree on its sign, and span 0.24 eV (3% of ωB97M-V's).", "of_which_eV": {"zero-point": -0.08, "spin–orbit": -0.01}, "dissociation_energy_of_LaEtCl2⁺_into_these_in_ωB97M-V_eV": 1.05}, {"dissociative ionisation": "e⁻ + LaEtCl2 → LaCl2 + C2H5⁺ + 2 e⁻", "eV": {"ωB97M-V": 10.8, "PBE0-D3(BJ)": 10.8, "r²SCAN-D4": 10.79, "B2GP-PLYP-D3(BJ)": 10.74, "CCSD(T)": 10.83}, "agreement": "They agree on its sign, and span 0.09 eV (1% of ωB97M-V's).", "of_which_eV": {"zero-point": -0.05, "spin–orbit": -0.01}, "dissociation_energy_of_LaEtCl2⁺_into_these_in_ωB97M-V_eV": 3.19}, {"dissociative attachment": "e⁻ + LaEtCl2 → LaCl2⁻ + C2H5", "eV": {"ωB97M-V": 1.53, "PBE0-D3(BJ)": 1.52, "r²SCAN-D4": 1.31, "B2GP-PLYP-D3(BJ)": 1.39, "CCSD(T)": 1.28}, "agreement": "They agree on its sign, and span 0.25 eV (16% of ωB97M-V's).", "of_which_eV": {"zero-point": -0.09, "spin–orbit": -0.02}, "dissociation_energy_of_LaEtCl2⁻_into_these_in_ωB97M-V_eV": 2.41}, {"dissociative attachment": "e⁻ + LaEtCl2 → LaCl2 + C2H5⁻", "eV": {"ωB97M-V": 3.05, "PBE0-D3(BJ)": 3.03, "r²SCAN-D4": 2.94, "B2GP-PLYP-D3(BJ)": 2.99, "CCSD(T)": 2.96}, "agreement": "They agree on its sign, and span 0.11 eV (4% of ωB97M-V's).", "of_which_eV": {"zero-point": -0.12, "spin–orbit": -0.01}, "dissociation_energy_of_LaEtCl2⁻_into_these_in_ωB97M-V_eV": 3.93}, {"ion pair": "e⁻ + LaEtCl2 → LaCl2⁺ + C2H5⁻ + e⁻", "eV": {"ωB97M-V": 8.91, "PBE0-D3(BJ)": 8.96, "r²SCAN-D4": 8.87, "B2GP-PLYP-D3(BJ)": 8.95, "CCSD(T)": 8.9}, "agreement": "They agree on its sign, and span 0.09 eV (1% of ωB97M-V's).", "of_which_eV": {"zero-point": -0.11, "spin–orbit": -0.01}}]}, {"parts": [{"species": "LaEtCl", "name": "chloro(ethyl)lanthanum", "spins": {"LaEtCl": "doublet", "LaEtCl⁺": "singlet", "LaEtCl⁻": "singlet"}, "in_ωB97M-V_eV": {"adiabatic ionisation energy": 5.18, "adiabatic electron affinity": 0.93}, "notes": ["LaEtCl has 1 further La–C contact at a bonding distance (2.80 Å) and 1 further La–H contact at a bonding distance (2.66 Å)."]}, {"species": "Cl", "name": "chlorine atom", "spins": {"Cl": "doublet", "Cl⁺": "triplet", "Cl⁻": "singlet"}, "in_ωB97M-V_eV": {"adiabatic ionisation energy": 12.99, "adiabatic electron affinity": 3.59}}], "thresholds": [{"bond dissociation energy at 0 K": "LaEtCl2 → LaEtCl + Cl", "eV": {"ωB97M-V": 5.47, "PBE0-D3(BJ)": 5.32, "r²SCAN-D4": 5.32, "B2GP-PLYP-D3(BJ)": 5.37, "CCSD(T)": 5.32}, "agreement": "They agree on its sign, and span 0.15 eV (3% of ωB97M-V's).", "of_which_eV": {"zero-point": -0.03, "spin–orbit": -0.06}}, {"dissociative ionisation": "e⁻ + LaEtCl2 → LaEtCl⁺ + Cl + 2 e⁻", "eV": {"ωB97M-V": 10.65, "PBE0-D3(BJ)": 10.58, "r²SCAN-D4": 10.59, "B2GP-PLYP-D3(BJ)": 10.66, "CCSD(T)": 10.61}, "agreement": "They agree on its sign, and span 0.08 eV (1% of ωB97M-V's).", "of_which_eV": {"zero-point": -0.01, "spin–orbit": -0.05}, "dissociation_energy_of_LaEtCl2⁺_into_these_in_ωB97M-V_eV": 3.04}, {"dissociative ionisation": "e⁻ + LaEtCl2 → LaEtCl + Cl⁺ + 2 e⁻", "eV": {"ωB97M-V": 18.46, "PBE0-D3(BJ)": 18.29, "r²SCAN-D4": 18.35, "B2GP-PLYP-D3(BJ)": 18.26, "CCSD(T)": 18.22}, "agreement": "They agree on its sign, and span 0.24 eV (1% of ωB97M-V's).", "of_which_eV": {"zero-point": -0.03, "spin–orbit": -0.03}, "dissociation_energy_of_LaEtCl2⁺_into_these_in_ωB97M-V_eV": 10.85}, {"dissociative attachment": "e⁻ + LaEtCl2 → LaEtCl⁻ + Cl", "eV": {"ωB97M-V": 4.54, "PBE0-D3(BJ)": 4.52, "r²SCAN-D4": 4.49, "B2GP-PLYP-D3(BJ)": 4.46, "CCSD(T)": 4.21}, "agreement": "They agree on its sign, and span 0.33 eV (7% of ωB97M-V's).", "of_which_eV": {"zero-point": -0.05, "spin–orbit": -0.08}, "dissociation_energy_of_LaEtCl2⁻_into_these_in_ωB97M-V_eV": 5.42}, {"dissociative attachment": "e⁻ + LaEtCl2 → LaEtCl + Cl⁻", "eV": {"ωB97M-V": 1.89, "PBE0-D3(BJ)": 1.8, "r²SCAN-D4": 1.75, "B2GP-PLYP-D3(BJ)": 1.86, "CCSD(T)": 1.8}, "agreement": "They agree on its sign, and span 0.14 eV (7% of ωB97M-V's).", "of_which_eV": {"zero-point": -0.03, "spin–orbit": -0.02}, "dissociation_energy_of_LaEtCl2⁻_into_these_in_ωB97M-V_eV": 2.76}, {"ion pair": "e⁻ + LaEtCl2 → LaEtCl⁺ + Cl⁻ + e⁻", "eV": {"ωB97M-V": 7.07, "PBE0-D3(BJ)": 7.06, "r²SCAN-D4": 7.02, "B2GP-PLYP-D3(BJ)": 7.15, "CCSD(T)": 7.08}, "agreement": "They agree on its sign, and span 0.13 eV (2% of ωB97M-V's).", "of_which_eV": {"zero-point": -0.01, "spin–orbit": -0.01}}]}], "notes": ["In ωB97M-V the lowest dissociative ionisation here is e⁻ + LaEtCl2 → LaCl2⁺ + C2H5 + 2 e⁻, at 8.67 eV. It's the lowest in the other methods too.", "In ωB97M-V the lowest dissociative attachment here is e⁻ + LaEtCl2 → LaCl2⁻ + C2H5, at 1.53 eV. It's the lowest in the other methods too."]}, "structures": [{"species": "LaEtCl2", "spin": "singlet", "in_ωB97X-D3(BJ)": {"parts": [{"part": "La", "count": 1, "Hirshfeld_charge_e": 0.89}, {"part": "Et", "count": 1, "distances_Å": {"La–C": 2.441}, "Hirshfeld_charge_e": -0.18}, {"part": "Cl", "count": 2, "distances_Å": {"La–Cl": 2.62}, "Hirshfeld_charge_e": -0.35}], "angles_degrees": {"C–La–Cl": [113, 114], "Cl–La–Cl": [125]}, "zero_point_energy_eV": 1.753, "atoms_Å": "La 0.000 0.000 0.000; C -1.492 -1.236 -2.113; C -0.127 -0.613 -2.359; H -2.303 -0.763 -2.670; H -1.528 -2.311 -2.299; H -1.864 -1.164 -1.039; H -0.176 0.218 -3.064; H 0.602 -1.345 -2.709; Cl 1.624 -1.514 1.392; Cl -0.405 2.557 0.398"}}, {"species": "LaEtCl2⁺", "spin": "doublet", "⟨S²⟩_in_ωB97M-V": 0.75, "starts_relaxed": {"by the learned potential": 22, "by DFT": 3}, "in_ωB97X-D3(BJ)": {"parts": [{"part": "La", "count": 1, "Hirshfeld_charge_e": 1.11, "Hirshfeld_spin": 0.14}, {"part": "Et", "count": 1, "distances_Å": {"La–C": 2.778}, "Hirshfeld_charge_e": 0.35, "Hirshfeld_spin": 0.85}, {"part": "Cl", "count": 2, "distances_Å": {"La–Cl": 2.522}, "Hirshfeld_charge_e": -0.23, "Hirshfeld_spin": 0.01}], "angles_degrees": {"C–La–Cl": [105, 107], "Cl–La–Cl": [114]}, "zero_point_energy_eV": 1.74, "atoms_Å": "La 0.000 0.000 0.000; C -1.841 -1.695 -1.439; C -0.641 -1.440 -2.287; H -2.426 -0.791 -1.220; H -2.535 -2.343 -1.995; H -1.623 -2.255 -0.519; H -0.692 -0.699 -3.081; H 0.126 -2.206 -2.377; Cl 0.004 -1.622 1.931; Cl -1.754 1.805 0.156"}}, {"species": "LaEtCl2⁻", "spin": "doublet", "⟨S²⟩_in_ωB97M-V": 0.75, "starts_relaxed": {"by the learned potential": 22, "by DFT": 3}, "in_ωB97X-D3(BJ)": {"parts": [{"part": "La", "count": 1, "Hirshfeld_charge_e": 0.23, "Hirshfeld_spin": 0.9}, {"part": "Et", "count": 1, "distances_Å": {"La–C": 2.495}, "Hirshfeld_charge_e": -0.38, "Hirshfeld_spin": 0.07}, {"part": "Cl", "count": 2, "distances_Å": {"La–Cl": 2.688}, "Hirshfeld_charge_e": -0.42, "Hirshfeld_spin": 0.01}], "angles_degrees": {"C–La–Cl": [107, 112], "Cl–La–Cl": [115]}, "zero_point_energy_eV": 1.737, "atoms_Å": "La 0.000 0.000 0.000; C -1.079 -1.944 -1.960; C -0.271 -0.709 -2.377; H -1.777 -2.332 -2.713; H -0.420 -2.767 -1.664; H -1.727 -1.748 -1.077; H -0.917 0.014 -2.897; H 0.548 -0.974 -3.050; Cl 0.957 -2.109 1.364; Cl 1.479 2.230 0.215"}}], "run_times": ["ωB97X-D3(BJ) relaxations of a neutral species, with its vibrations, and its single points in four functionals and with spin–orbit coupling, and its ions at that structure, its Hartree–Fock orbitals and its dipole in small fields, in PySCF (10 atoms): 502 s on 8 vCPUs (AMD EPYC).", "CCSD(T) in a quadruple-zeta basis, in PySCF, 6 runs (10 atoms): 327 to 3,270 s each on 16 vCPUs (AMD EPYC, Intel Xeon).", "search over the ions' shapes, conformers and spins, with the learned potential OrbMol-v2, 4 runs (3 to 10 atoms): 16 to 57 s each on 4 vCPUs (AMD EPYC).", "ωB97X-D3(BJ) relaxations of a cation, with its vibrations, and its single points in four functionals and with spin–orbit coupling, in PySCF (10 atoms): 758 s on 8 vCPUs (AMD EPYC).", "ωB97X-D3(BJ) relaxations of an anion, with its vibrations, and its single points in four functionals and with spin–orbit coupling, in PySCF (10 atoms): 1,143 s on 8 vCPUs (AMD EPYC).", "ωB97X-D3(BJ) relaxations of a neutral species, with its vibrations, and its single points in four functionals and with spin–orbit coupling, and its ions at that structure, its Hartree–Fock orbitals and its dipole in small fields, in PySCF, 4 runs (1 to 9 atoms): 20 to 1,381 s each on 4 vCPUs (AMD EPYC).", "CCSD(T) in a quadruple-zeta basis, in PySCF, 9 runs (3 to 9 atoms): 60 to 1,093 s each on 8 vCPUs (AMD EPYC, Intel Xeon).", "ωB97X-D3(BJ) relaxations of a cation, with its vibrations, and its single points in four functionals and with spin–orbit coupling, in PySCF, 4 runs (1 to 9 atoms): 14 to 535 s each on 4 vCPUs (AMD EPYC).", "ωB97X-D3(BJ) relaxations of an anion, with its vibrations, and its single points in four functionals and with spin–orbit coupling, in PySCF, 4 runs (1 to 9 atoms): 13 to 1,515 s each on 4 vCPUs (AMD EPYC, Intel Xeon).", "CCSD(T) in a quadruple-zeta basis, in PySCF, 6 runs (1 to 7 atoms): 6 to 39 s each on 4 vCPUs (AMD EPYC).", "search over shapes, conformers and spins, with the learned potential OrbMol-v2 (9 atoms): 26 s on 4 vCPUs (AMD EPYC)."]}